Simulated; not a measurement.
{"formula": "La2AlSn2", "space_group": "C2/m", "property": "plasma frequency and Fermi velocity", "method": {"name": "r²SCAN", "program": "The DFT code and BoltzTraP2 26.3.1", "known_error": "In our tests on 28 metals, its plasma frequencies missed the measured ones by 13% in the median and were mostly too high, most of all in the magnets Fe and FeSn, at 1.7 and 2.6 times the measured."}, "notes": ["BoltzTraP2 interpolated the bands from 12563 irreducible k-points. The sums over the Fermi surface are at 300 K, without spin–orbit coupling. The plasma frequency is Drude's, unscreened. All electrons are taken to have one mean free path λ, which isn't calculated. Correlations that make electrons heavier are left out."], "values": {"plasma_frequency_eV": 1.67, "rms_fermi_velocity_1e5_m_per_s": 3.46, "resistivity_times_mean_free_path_1e-16_ohm_m2": 64.8, "lowest_plasma_frequency_eV": 1.34, "highest_plasma_frequency_eV": 1.92, "resistivity_times_mean_free_path_along_best_axis_1e-16_ohm_m2": 51.5, "resistivity_times_mean_free_path_along_worst_axis_1e-16_ohm_m2": 100}, "structure": {"cell": {"a": 12.029, "b": 4.572, "c": 11.809, "beta": 114.9}, "sites": [["La", "4i", 0.0929, 0, 0.4073], ["La", "4i", 0.3008, 0, 0.8497], ["Al", "4i", 0.4555, 0, 0.2079], ["Sn", "4i", 0.0621, 0, 0.9203], ["Sn", "4i", 0.3497, 0, 0.3675]], "relaxed_in": "r²SCAN", "starting_structure": "a calculated one from the Alexandria database"}, "ground_state": {"method": "r²SCAN", "program": "dft", "energy_above_hull_meV_per_atom": 26, "magnetic_order": "none"}, "notes_on_the_results": {"notes": ["The plasma frequency is 1.92 eV along c, 1.72 normal to the bc plane and 1.34 along b, with a root mean square of 1.67. On their own k-mesh, these sums have 0.26 states per eV and atom at the Fermi level.", "The resistivity times λ is 51.5 × 10⁻¹⁶ Ω m² along c, 59.1 normal to the bc plane and 100 along b, with a harmonic mean of 64.8."]}, "run_times": {"this_property": ["r²SCAN single point with band energies, 17 runs (10 atoms, 180 k-points): from 17 s (bands at 82 k-points) to 79 s (bands at 2,094 k-points) on 16 vCPUs (AMD EPYC), summing to 15 min.", "BoltzTraP2, band interpolation and Boltzmann transport, 4 runs (10 atoms, 5 bands): from 2 s (82 irreducible k-points) to 10 s (1,412 irreducible k-points) on 4 vCPUs (AMD EPYC), summing to 17 s.", "BoltzTraP2, band interpolation and Boltzmann transport, 2 runs (10 atoms, 5 bands): 48 s (4,121 irreducible k-points) and 12 min (12,563 irreducible k-points) on 32 vCPUs (AMD EPYC).", "Together these used 11 vCPU-hours."]}}